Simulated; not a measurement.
{"formula": "YbIrF7", "space_group": "P2_1", "property": "effective masses", "method": {"name": "r²SCAN without spin–orbit coupling or phonons, as the bare bands' conductivity masses, averaged over each edge's carriers at 300 K", "program": "The DFT code and BoltzTraP2 26.3.1"}, "notes": ["A carrier's mass is the harmonic mean over directions.", "The distance to the next band is the least at one k-point, among the states within 0.1 eV of the edge.", "A density-of-states mass is that of one band with both spins which would hold as many carriers.", "Spin–orbit coupling on its heavy atoms can change the masses markedly.", "The moments are held in their order, which a real crystal may have lost at 300 K. Another order, even of nearly the same energy, can halve or double a heavy mass.", "Values are capped at 50 mₑ. A heavier mass is only rough, and the interpolation's noise can make it far too light.", "Coordinates of k are in the reciprocal axes of the conventional cell.", "The remaining notes are on the crystal's structure and ground state.", "r²SCAN binds trivalent Yb too weakly, by about 0.6 eV for each Yb atom beyond its usual error, and divalent YbCl₂ by 0.4, in our tests against measurement. It also puts Yb's filled 4f levels too high, which narrows the gap of a compound of divalent Yb or closes it.", "The ground state's two gaps alone don't show whether spin–orbit coupling has inverted the bands.", "Beside the open 4f shell of trivalent Ce, Eu or Yb, the gap in r²SCAN usually opens at the 4f levels, and was 4 to 8 times too narrow in our tests on five oxides.", "The magnetic orders were compared without spin–orbit coupling, which is strong on Ir, and can change which is lowest.", "r²SCAN can choose the wrong magnetic order, or give one to a crystal that really has none."], "caution": "Some of these results are doubtful; see the notes after them.", "values": {"electron_mass_mₑ": 45, "electron_masses_by_direction_mₑ": {"along b": 27, "at 8° from a": "over 50", "at 8° from the normal to the ab plane": "over 50"}, "electron_density_of_states_mass_mₑ": 16, "effective_density_of_conduction_states_at_300_K_per_cm3": 1.6e+21, "conduction_bottom_at": "zone-boundary point k = (0.5, 0, −0.5)", "distance_to_the_next_conduction_band_of_its_spin_eV": 0.0, "distance_to_the_conduction_bottom_of_the_other_spin_eV": 2.76, "hole_mass_mₑ": 28, "hole_masses_by_direction_mₑ": {"at 3° from c": 18, "along b": 25, "at 3° from the normal to the bc plane": "over 50"}, "hole_density_of_states_mass_mₑ": 10, "effective_density_of_valence_states_at_300_K_per_cm3": 8.4e+20, "valence_top_at": "zone-boundary point k = (0.5, 0, 0)", "distance_to_the_next_valence_band_of_its_spin_eV": 0.0, "distance_to_the_valence_top_of_the_other_spin_eV": 0.35}, "structure": {"cell": {"a": 5.801, "b": 5.487, "c": 8.099, "beta": 103.82}, "sites": [["Yb", "2a", 0.1461, 0, 0.1912], ["Ir", "2a", 0.3217, 0.9879, 0.7259], ["F", "2a", 0.0579, 0.2956, 0.0147], ["F", "2a", 0.1319, 0.2798, 0.709], ["F", "2a", 0.0356, 0.7828, 0.6881], ["F", "2a", 0.2854, 0.9884, 0.4841], ["F", "2a", 0.3716, 0.9733, 0.967], ["F", "2a", 0.384, 0.682, 0.2438], ["F", "2a", 0.4943, 0.1953, 0.2654]], "relaxed_in": "r²SCAN", "starting_structure": "a guess, made by putting other elements into another crystal's structure, and relaxing or resizing it with learned potentials"}, "ground_state": {"method": "r²SCAN", "program": "dft", "energy_above_hull_meV_per_atom": 0, "magnetic_order": "ferromagnetic", "kind_of_order_is_decided_in_this_method": false}, "notes_on_the_results": {"notes": ["The conduction band comes within 0.02 eV of its bottom at the zone-boundary point k = (0.5, 0, 0) too.", "Electrons, whose edge lies at the zone-boundary point k = (0.5, 0, −0.5): 26.6 mₑ along b, 52 at 8° from a and 100 at 8° from the normal to the ab plane, with a harmonic mean of 45.1. Their band comes within 0.02 eV of that edge at the zone-boundary point k = (0.5, 0, 0), where the gap counts as direct. Their density-of-states mass, that of one band with both spins which would hold as many carriers as all their valleys do, is 16.2 mₑ. At the edge's own wavevector, the next band of its spin lies 0.08 eV higher. Among the states within 0.1 eV of the edge, that vertical distance falls to zero. The other spin's edge lies about 2.76 eV higher.", "Holes, whose edge lies at the zone-boundary point k = (0.5, 0, 0): 18.1 mₑ at 3° from c, 24.7 along b and 79 at 3° from the normal to the bc plane, with a harmonic mean of 27.7. Their density-of-states mass, that of one band with both spins which would hold as many carriers as all their valleys do, is 10.4 mₑ. At the edge's own wavevector, the next band of its spin lies 0.13 eV lower. Among the states within 0.1 eV of the edge, that vertical distance falls to zero. The other spin's edge lies about 0.35 eV lower.", "The gap of these bands, 0.19 eV, is well under HSE06's, 2.17, so their edges may be other states than the real ones, or have other shapes.", "The remaining notes are on the crystal's structure and ground state.", "The crystal's relaxation moved far from the starting structure.", "The magnetic order is undecided, since the lowest states are too close to rank with confidence.", "The gap depends on the order: in r²SCAN and on the same k-points, another state, with opposed spins and no net moment, has a gap that is 0.07 eV wider."], "on_the_method": {"known_error": "We have no test on magnets or on bands as narrow as its electrons' and holes', whose masses depend strongly on the functional, and whose real carriers often hop as small polarons."}}, "run_times": {"this_property": ["r²SCAN single point with band energies, 5 runs (18 atoms, 192 k-points, spin-polarised): from 54 s (bands at 1 k-point) to 3.9 min (bands at 320 k-points) on 16 vCPUs (Intel Xeon), summing to 11 min.", "BoltzTraP2, band interpolation and Boltzmann transport (18 atoms, 12 bands, 136 irreducible k-points): 6 s on 4 vCPUs (AMD EPYC).", "Together these used 2.8 vCPU-hours."]}}